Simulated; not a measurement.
{"formula": "Pd5Au5Zn2", "space_group": "C2/m", "property": "Bader charges", "method": {"name": "r²SCAN, with Bader's analysis of the density", "program": "our DFT code", "known_error": "In our tests on over 100 crystals, our DFT code's and VASP's mean charges of an element differed by 0.01 e in the median, and by about 0.3 e at most, in perchlorates, where our DFT code's match a calculation with all the electrons."}, "notes": ["Sites are numbered by element in the order of the structure's list, and are given only where an element's atoms differ by 0.05 e or more.", "A Bader charge is not an oxidation state: in a salt it's usually smaller, and in an alloy it also counts how the atoms share the space.", "Our own script averages the atoms' charges, and gives any maximum of the density on a bond between two like atoms of a non-metal or metalloid to those atoms.", "Electrons between the atoms, as in an electride, count as an atom's unless the density has a maximum there.", "The values leave out spin–orbit coupling."], "values": {"mean_charges_e": {"Pd": -0.05, "Au": -0.2, "Zn": 0.63}, "charges_of_unlike_sites_e": {"Pd1": 0.04, "Pd2": -0.04, "Pd3": -0.12, "Au1": -0.27, "Au2": -0.11, "Au3": -0.25}, "mean_basin_volumes_Å3": {"Pd": 15.6, "Au": 17.7, "Zn": 11.1}}, "structure": {"cell": {"a": 12.237, "b": 4.043, "c": 8.638, "beta": 118.09}, "sites": [["Pd", "2a", 0, 0, 0], ["Pd", "4i", 0.082, 0, 0.7436], ["Pd", "4i", 0.2513, 0, 0.2705], ["Au", "2d", 0, 0.5, 0.5], ["Au", "4i", 0.3331, 0, 0.0006], ["Au", "4i", 0.4088, 0, 0.7381], ["Zn", "4i", 0.1601, 0, 0.5022]], "relaxed_in": "r²SCAN", "starting_structure": "a calculated one from the Alexandria database"}, "ground_state": {"method": "r²SCAN", "program": "our DFT code", "energy_above_hull_meV_per_atom": 38, "magnetic_order": "none"}, "run_times": {"this_property": ["Our DFT code, r²SCAN single point with Bader charges (12 atoms, 480 k-points): 13 s on 16 vCPUs (AMD EPYC)."]}}